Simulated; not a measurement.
{"formula": "TlIn3S5", "space_group": "C2/m", "property": "band gap", "method": {"name": "HSE06, without phonons or spin–orbit coupling, but for the values that name the coupling", "program": "dft", "known_error": "In our tests on 150 semiconductors to which it gave 1 to 4 eV, HSE06 missed the measured gap by 0.3 eV on average, and was up to about 1 eV too narrow in ionic ones."}, "notes": ["HSE06's band edges were sought on its k-mesh, at points where the ground state's bands lie at or near their edges, and where its own levels pointed to a narrower gap. So a place that symmetry doesn't fix is usually taken from those bands, and is only rough.", "The change that spin–orbit coupling makes to the gap is from HSE06 made self-consistent with it.", "Coordinates of k are in the reciprocal axes of the conventional cell."], "structure": {"cell": {"a": 20.585, "b": 3.86, "c": 12.926, "beta": 121.52}, "sites": [["Tl", "4i", 0.2372, 0, 0.2987], ["In", "2a", 0, 0, 0], ["In", "2c", 0, 0, 0.5], ["In", "4i", 0.3374, 0, 0.0986], ["In", "4i", 0.4537, 0, 0.6947], ["S", "4i", 0.0725, 0, 0.8894], ["S", "4i", 0.113, 0, 0.4498], ["S", "4i", 0.239, 0, 0.8709], ["S", "4i", 0.4128, 0, 0.8442], ["S", "4i", 0.4357, 0, 0.3435]], "relaxed_in": "r²SCAN", "starting_structure": "a measured one from the Crystallography Open Database"}, "values": {"band_gap_eV": 2.56, "gap_type": "indirect", "valence_top_at": "near k = (0, 0.05, 0.5)", "conduction_bottom_at": "Γ", "least_direct_gap_eV": 2.65, "least_direct_gap_at": "zone-boundary point k = (0, 0, 0.5)", "band_gap_with_spin_orbit_eV": 2.52, "least_direct_gap_with_spin_orbit_eV": 2.62}, "ground_state": {"method": "r²SCAN", "program": "dft", "energy_above_hull_meV_per_atom": 0, "band_gap_eV": 2.13, "band_gap_with_spin_orbit_eV": 2.1, "magnetic_order": "none"}, "notes_on_the_results": {"notes": ["At their nearest, the two edges' k-points lie 0.30 Å⁻¹ apart."]}, "run_times": {"this_property": ["HSE06 single point with band energies, 2 runs (18 atoms, bands at 2 k-points): 24 s (12 k-points) and 33 s (24 k-points) on 16 vCPUs (AMD EPYC).", "HSE06+SOC single point with band energies (18 atoms, 12 k-points, bands at 2 k-points): 1.7 min on 32 vCPUs (AMD EPYC).", "Together these used 70 vCPU-minutes."]}}